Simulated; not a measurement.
{"formula": "CoGeO3", "space_group": "C2/c", "property": "surface energy and band edges", "of": {"face": "(1 1 0)", "termination": "O, with Co at 0.43 Å beneath it as cut"}, "method": {"name": "r²SCAN+U (U = 2.3 eV on Co) on a slab", "program": "dft", "known_error": "Magnets with a gap are untested, and on ten faces of other crystals ionisation energies were on average 0.8 eV too low in r²SCAN and 0.4 eV off in HSE06, and up to 1.7 and 1.1 too low. No slab in those tests had a U."}, "notes": ["The slab was started in the crystal's magnetic order, and no other was tried at the face.", "The moments are sizes, for each element's outermost atoms, however deep those lie. Each is within a sphere whose radius is about 0.4 of its atom's shortest bond, so a change in that bond at the face changes the value by that alone.", "The cut breaks 17.7 Co–O (2.09 to 2.15 Å) bonds per nm², for the two new faces together.", "The slab is bare and stoichiometric. A learned potential (PET-OMat) chose its cut and starting positions, from which r²SCAN+U relaxed it, with its middle held. A reconstruction may have been missed.", "The remaining notes are on the crystal's structure and ground state.", "A real form can lie above another if it is made at high pressure or temperature. DFT can also misrank two forms, as r²SCAN puts rutile above anatase, and hcp Co above bcc.", "In our tests on oxides, the gap in r²SCAN with a U missed measured ones by 0.5 eV on average, and was about as often too wide as too narrow.", "r²SCAN+U can choose the wrong magnetic order, or give one to a crystal that really has none."], "caution": "Some of these results are doubtful; see the notes after them.", "values": {"surface_energy_J_per_m2": 0.89, "ionisation_energy_eV": 6.7, "electron_affinity_eV": 4.55, "gap_at_face_eV": 2.15, "tensile_surface_stress_averaged_over_directions_N_per_m": 1.3, "outer_atoms_move_out_from_slab_middle_A": {"O": 0.01}, "moment_within_spheres_of_topmost_atoms_μB": {"Co": 2.49}, "their_moment_within_spheres_in_the_crystal_μB": {"Co": 2.62}}, "structure": {"cell": {"a": 9.638, "b": 9.051, "c": 5.184, "beta": 101.18}, "sites": [["Co", "4e", 0, 0.0923, 0.25], ["Co", "4e", 0, 0.731, 0.25], ["Ge", "8f", 0.1984, 0.4063, 0.2875], ["O", "8f", 0.1176, 0.2564, 0.1178], ["O", "8f", 0.1172, 0.0908, 0.635], ["O", "8f", 0.139, 0.4326, 0.5931]], "relaxed_in": "r²SCAN+U (U = 2.3 eV on Co)", "starting_structure": "a measured one from the Crystallography Open Database", "slab": {"atoms": 120, "thickness_A": 19.6, "surface_cell": {"a": 5.18, "b": 13.22, "gamma": 81.9}}}, "ground_state": {"method": "r²SCAN+U", "program": "dft", "energy_above_hull_meV_per_atom": 12, "magnetic_order": "antiferromagnetic"}, "notes_on_the_results": {"notes": ["A calculation of the band edges in HSE06 failed.", "In the slab's middle, the orbitals that have a U started from the crystal's own filling. Near its faces they went on from a thinner slab's, which had started from that too. The free atoms were slightly shaken. Some or all of the outer Co ions ended in another filling than the crystal's. The outer ions' other fillings weren't searched, and one may lie lower.", "The remaining notes are on the crystal's structure and ground state.", "Another structure of this formula, one built by analogy with a form of MnGeO₃, in space group R-3, lies 8 meV per atom below the crystal."]}, "run_times": {"this_property": ["The learned potential PET-OMat, first guess at the structure, which DFT may not use (40 atoms): 10 s on 4 vCPUs (AMD EPYC).", "The learned potential PET-OMat, screening and relaxations of candidate slabs, 5 runs: from 13 s (at most 96 atoms) to 18 min (at most 200 atoms, 11 faces) on 16 vCPUs (AMD EPYC), summing to 27 min.", "r²SCAN+U relaxation in a fixed cell, 9 runs (spin-polarised): from 2.0 min (40 atoms, 32 k-points, 5 steps) to 24 min (120 atoms, 8 k-points, cell with vacuum, 5 steps) on 16 vCPUs (Intel Xeon), summing to 95 min.", "r²SCAN+U single point, 12 runs (spin-polarised): from 19 s (40 atoms, 45 k-points) to 11 min (160 atoms, 9 k-points, cell with vacuum) on 16 vCPUs, summing to 51 min.", "r²SCAN+U single point with band energies, 4 runs (spin-polarised): from 19 s (40 atoms, 16 k-points, bands at 1 k-point) to 14 min (160 atoms, 9 k-points, bands at 14 k-points, cell with vacuum) on 16 vCPUs (Intel Xeon), summing to 38 min.", "HSE06 single point with band energies (40 atoms, 16 k-points, bands at 1 k-point, spin-polarised): 77 s on 32 vCPUs (AMD EPYC).", "HSE06 single point, with its SCF unconverged, 5 runs (spin-polarised, cell with vacuum): from 7.9 min (80 atoms, 3 k-points) to 53 min (120 atoms, 4 k-points) on 32 vCPUs, summing to 1.9 h.", "HSE06 single point, out of memory (120 atoms, 4 k-points, spin-polarised, cell with vacuum): 89 s on 16 vCPUs (Intel Xeon).", "Together these used 118 vCPU-hours.", "These runs were for 3 cuts of its faces together."]}}